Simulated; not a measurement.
{"defect": "a vacancy of O", "passivant": "2 F", "place": "1.1 Å into the amorphous HfO₂ from interface 1, monolayer MoS₂ under amorphous HfO₂", "stack": "amorphous HfO₂ on monolayer MoS₂", "series": ["the passivants of one O vacancy (at O160, a vacancy of O) in a stack of amorphous HfO₂ on monolayer MoS₂, by the passivant", "2 F, at the vacancy that O160 leaves in a stack of amorphous HfO₂ on monolayer MoS₂, and in stacks of the same bonding, by the sheet's metal"], "model": "The clean cell has 198 atoms and is 12.7 × 11.0 Å in the plane. It repeats 6 Å of monolayer MoS₂ and 13 Å of amorphous HfO₂, with no vacuum. The periodic stack alternates unstrained monolayer MoS₂ with amorphous HfO₂, whose outermost O atoms are 11 Å apart, across van der Waals gaps. One S atom has a weak bond of 2.9 Å to an exposed Hf. The oxide's faces have 2.9 hydroxyl groups per nm². The oxide was melted and quenched alone, between flat walls, on the learned potential NEP89, and then annealed on the learned potential PET-MAD, while a restraint kept the film from polarising along the normal. This one was chosen from 8 that r²SCAN+rVV10 relaxed, by their energies, gaps, built-in fields and odd coordinations. r²SCAN+rVV10 aged it by keeping whichever of 252 local disturbances lowered it without ordering the glass further, and relaxed its atoms and its period. It is one model of many possible local structures.", "method": "Plane-wave PAW DFT in our DFT code, with waves that fade out about a cutoff of 510 eV and end at 561, the one k-point (¼, ¼, ¼) and 0.01 eV of Gaussian smearing. The meta-GGA r²SCAN and the screened hybrid HSE06 each relaxed all the atoms, at a fixed lattice. In this stack r²SCAN has rVV10 and HSE06 has D3(BJ), and the others have no dispersion. In the model that corrects for periodic images, the sheet has its bulk crystal's permittivities over one layer's spacing, and a further 0.6 Å of vacuum, with smoothed edges, parts it from the insulator on each side. That width was fitted to the far atoms' potentials in 58 charged states of such stacks with glasses, and in five with h-BN. The learned potential PET-MAD, which knows no charge, relaxed 58 starts of the bare defect and 54 with the passivant, and proposed their forms. Rough neutral single points, and then the relaxed states' orbitals, suggested which charges could be stable with the Fermi level between about -0.8 and 3.7 eV on HSE06's scale below. No charge past ±4 was tried, nor past ±2 in a cell that differs from the clean one only by an O atom or an added H. r²SCAN relaxed the likeliest forms, and any that were built by rule, with the charge +2, +1 or 0 when bare and +2, +1 or 0 with the passivant. In each charge that the bare defect or the passivated one held, it also relaxed any new form among the lowest two that another learned potential found from those forms and 32 or more distortions. For the bare and the passivated defect that search had two rounds, whose starts and forms are counted together, repeats included. The second had more and other distortions, and handed up to twice as many forms to r²SCAN. HSE06 relaxed the lowest of them, and further starts. Each charge's lowest state was then solved again with a free spin and a search for lower electronic states. A charge counts only if it stays at the defect, and its periodic images are removed by this study's own solution of Komsa and Pasquarello's model for layered dielectrics. The single points are only of the charges that HSE06 holds. So small a cell can't show a shallow level. A layer's band edges are calculated apart, in the same functional on a k-mesh, and lined up by the potential at its inner atoms. They are the bulk material's, and lack a thin layer's confinement, though a monolayer's are those of the lone sheet. A crystal's have r²SCAN's shift from spin–orbit coupling, which nothing else has, and a glass's lie in the tails of its bands. No energy has vibrations or temperature.", "known_errors": "Against 10 measured activation energies of H₂'s reaction with dangling bonds and of the H's loss, with zero-point terms, HSE06 was 0.35 eV off on average (16% of their size). That missed our marks, but beat predicting no change between like cases. The others' mean misses were: HISS 0.36 eV (17%), r²SCAN 0.39 eV (18%). At the Si and Ge of a channel, its barriers counted from H₂ in the gas were on average 0.33 eV too low (21%), and its energies to free an H atom 0.48 eV too high (18%). Some of the measured barriers count from H₂ dissolved in the oxide, which could move that first error by 0.1 eV (6%) either way. Those are all in Si, SiGe, SiC or SiO₂, and no other material's, passivant's or step's energy was checked. r²SCAN's anharmonic X–H stretches were on average 2.6% from 12 measured ones, some of them on free surfaces. That failed our check, as it did no better between like cases than predicting no change. Against 10 measured levels of dangling bonds at Si and SiC under SiO₂, HSE06 was 0.58 eV off on average (28% of the gap). That failed our check, as it did no better between like cases than predicting no change. On Si its +1/0 levels were on average 0.31 eV too low (28%), and its 0/−1 levels 0.13 eV too high (12%). On SiC those of a C adatom over a second-layer C, which may not be the measured centre, were 2.01 eV too high (62%). Against 46 measured levels of main-group defects in bulk crystals, placed in the middle of such stacks' channels, HSE06 gave a value for 43, and was 0.13 eV off on average (7% of the gap). That missed our marks, but beat predicting no change between like cases. Against 24 measured levels of transition metals placed likewise, HSE06 was 0.18 eV off on average (13% of the gap). That passed our check. Against 9 measured levels in insulators, which are less surely assigned, HSE06 gave a value for 7, and was 0.54 eV off on average (8% of the insulator's calculated gap), mostly too low. That missed our marks, but beat predicting no change between like cases. Against 36 measured valence offsets at insulators, HSE06 was 0.73 eV off on average (36% of their size), mostly too low. That missed our marks, but beat predicting no change between like cases. HSE06's isotropic hyperfine couplings were a median of 22% from 9 measured ones. That missed our marks, but beat predicting no change between like cases. A 4×4 k-mesh moved r²SCAN's formation energies of seven defects by up to 0.03 eV (about 1%) in a stack on Si that is 12 Å wide, and a Si vacancy's by 0.18 eV (about 5%) in one of 11 Å. The search for forms had one round unless the method says two, and it can miss a lower one, above all in a glass. After one round, a harder search put some charge over 0.1 eV lower in r²SCAN in 18 of 70 random defects, by 0.55 eV on average (19% of those formation energies) and up to 1.3. After two, a third round did so in 8 of 50 others, by 0.47 eV on average (23% of those formation energies) and up to 1.0. A state with fewer than two unpaired electrons had our DFT code's light search for lower electronic states, and its standard one lowered none of 180 such states. In 139 defects, VASP's r²SCAN levels on the same structures differed by 0.02 eV on average (0.8% of the first layer's HSE06 gap). In 73 cases drawn at random, a wider search from another seed found a passivated form over 0.1 eV lower in r²SCAN for 21, by up to 3.44 eV (74% of its binding energy). In 69 cases, VASP's r²SCAN binding energy on the same structures differed by 0.03 eV on average (0.5%).", "notes": ["The lone interstitial: In HSE06's charge −1 it brings the new bonds Hf56–F199, Hf83–F199, Hf91–O153 and Hf93–O130.", "Where a charge has rebonded, that goes into its binding and reaction energies too.", "Bare: In HSE06's charge +2 every held start rebonded, so that the defect left the site at which it was made, or spread into the glass. A level to a charge that stayed includes that rearrangement, which needn't be undone when the carrier returns.", "Bare: In HSE06's charge 0 a neighbouring S has moved into the vacant site and left its own, which makes another defect. So a level between such a charge and another joins two different defects.", "Bare: In HSE06's charge 0 the whole sheet has slid along the film, as only so small a cell allows. That is in its energy.", "Bare: No vacancy was annealed. An ionic glass can close up around an ionised one, so charge +2 may reach lower forms, which would raise its levels. In two bulk cells of amorphous IGZO, anneals gained 0.5 to 0.9 eV, though much of that may have been the glass's own ageing.", "Bare: The defect may have further levels in its own layer's wider gap, since a charge whose orbital lies in the bands of monolayer MoS₂ can't be kept on it here.", "Bare: At a level outside the gap of monolayer MoS₂, one of the two charges would in time give its carrier to those bands. It stays at the defect here, since this thin cell's gap is wider or its own atoms hold it.", "With the passivant: Other charges were tried only in r²SCAN, which gave none that HSE06 took up. This cell can't show a shallow level.", "With the passivant: The defect may have further levels in its own layer's wider gap, since a charge whose orbital lies in the bands of monolayer MoS₂ can't be kept on it here.", "Bare: In HSE06's charge 0 the atoms that have moved or rebonded reach nearly or right across the cell, so that form may need its own periodic images. "], "conventions": "Edges, levels and orbitals count from each functional's own valence edge of monolayer MoS₂, where that layer comes nearest to the bare defect, though a lone interstitial inside that layer counts from the edge at its own place. A built-in field makes that edge vary with depth, which moves any energy that changes the charge. A binding energy is what it takes to remove the passivant, and a reaction energy is negative where passivation gives energy off. An energy at an edge or at mid-gap has the Fermi level there in monolayer MoS₂, and each defect in its lowest held charge. Atoms keep their numbers in the clean stack, added ones follow those, and z runs across the layers. Each near atom is at its periodic image nearest the defect, so a bond may cross the cell's edge. An IAO charge is an atom's charge in our DFT code's intrinsic atomic orbitals.", "band_edges_eV": {"HSE06": {"monolayer MoS₂": {"valence": 0.0, "conduction": 2.12}, "amorphous HfO₂": {"valence": -0.83, "conduction": 4.73}}, "HISS": {"monolayer MoS₂": {"valence": 0.0, "conduction": 2.14}, "amorphous HfO₂": {"valence": -1.26, "conduction": 5.1}}, "TASK": {"monolayer MoS₂": {"valence": 0.0, "conduction": 1.76}, "amorphous HfO₂": {"valence": -0.36, "conduction": 4.95}}, "r²SCAN": {"monolayer MoS₂": {"valence": 0.0, "conduction": 1.73}, "amorphous HfO₂": {"valence": -0.42, "conduction": 3.99}}}, "binding_energy_eV": {"against 2 free F atoms": {"with both in charge 0": {"HSE06": 12.11, "r²SCAN": 12.23}, "at the valence edge": {"HSE06": 5.59, "HISS": 5.31, "r²SCAN": 6.89}, "at mid-gap": {"HSE06": 7.71, "HISS": 7.45, "r²SCAN": 8.62}, "at the conduction edge": {"HSE06": 9.83, "HISS": 9.6, "r²SCAN": 10.35}}, "against 2 separate atoms of interstitial F, as found at one place 5.1 Å into the amorphous HfO₂": {"at the valence edge, where HSE06 gives that the charge −1": {"HSE06": 3.04, "r²SCAN": 2.87}, "at mid-gap, where HSE06 gives that the charge −1": {"HSE06": 3.04, "r²SCAN": 2.87}, "at the conduction edge, where HSE06 gives that the charge −1": {"HSE06": 3.04, "r²SCAN": 2.87}}}, "reaction_energy_at_mid-gap_eV": {"exchanging atoms with F₂ molecules": {"HSE06": -6.15, "HISS": -6.16, "r²SCAN": -6.89}, "from 2 HF, giving off H₂": {"HSE06": -0.34, "HISS": -0.08, "r²SCAN": -1.26}}, "effect on the gap of monolayer MoS₂": {"bare, it has the charge +2 across the gap, as a fixed charge or an ionised donor; with the passivant, it is neutral across the gap": ["HSE06", "HISS", "r²SCAN"]}, "lowest_held_charges_as_the_Fermi_level_rises_through_that_gap": {"bare": {"HSE06": ["+2"], "HISS": ["+2"], "TASK": ["+2"], "r²SCAN": ["+2"]}, "passivated": {"HSE06": ["0"], "HISS": ["0"], "r²SCAN": ["0"]}}, "charge_transition_levels_eV": {"bare": {"+2/0": {"HSE06": 3.26, "TASK": 2.93, "r²SCAN": 2.67}}, "passivated": "No deep level was found."}, "agreement_of_the_functionals": {"spread_of_the_binding_energy_at_mid-gap": "1.17 eV, or 15% of HSE06's binding energy", "all_give_the_reaction_with_the_elements_one_sign": true, "all_give_one_effect_on_the_gap": true}, "bare_at_mid-gap_in_HSE06": [{"charge": "+2", "net_spin_moment_mu_B": 0, "atoms": [{"atom": "Hf69", "bonds_angstrom": {"O129": 1.959, "O190": 2.096, "O95": 2.114, "O124": 2.138, "O178": 2.187, "O166": 2.296}, "iao_charge": 1.61, "iao_charge_in_the_clean_stack": 1.56}, {"atom": "Hf75", "bonds_angstrom": {"O128": 1.949, "O166": 2.024, "O143": 2.033, "O95": 2.09, "O139": 2.105, "O132": 2.694}, "iao_charge": 1.52, "iao_charge_in_the_clean_stack": 1.46}, {"atom": "Hf52", "bonds_angstrom": {"O186": 2.05, "O174": 2.057, "O108": 2.079, "O168": 2.123, "O143": 2.133, "O159": 2.182}, "iao_charge": 1.58, "iao_charge_in_the_clean_stack": 1.61}, {"atom": "O95", "bonds_angstrom": {"Hf75": 2.09, "Hf69": 2.114, "Hf77": 2.18}, "bond_angles_degrees": [102.2, 107.4, 144.3], "iao_charge": -0.8, "iao_charge_in_the_clean_stack": -0.81}, {"atom": "Hf74", "bonds_angstrom": {"O99": 1.935, "O139": 1.972, "O144": 2.049, "O162": 2.068, "O98": 2.107}, "iao_charge": 1.55, "iao_charge_in_the_clean_stack": 1.54}, {"atom": "O143", "bonds_angstrom": {"Hf75": 2.033, "Hf67": 2.112, "Hf52": 2.133}, "bond_angles_degrees": [101.4, 121.4, 137.1], "iao_charge": -0.79, "iao_charge_in_the_clean_stack": -0.79}], "distances_across_the_defect_angstrom": {"Hf69–Hf75": 3.39}, "new_bonds_angstrom": {"Hf52–O143": 2.13, "Hf69–O95": 2.11, "Hf75–O132": 2.69}, "broken_bonds_angstrom": {"Hf52–O95": 3.86, "Hf74–O143": 3.5}, "largest_move_of_a_host_atom_angstrom": {"within 5 Å": 1.63, "beyond": 0.58}, "included_correction_for_periodic_images_eV": 0.22}], "passivated_in_HSE06": [{"charge": "0", "net_spin_moment_mu_B": 0, "atoms": [{"atom": "F199", "bonds_angstrom": {"Hf75": 2.091, "Hf70": 2.188}, "bond_angles_degrees": [99.8], "iao_charge": -0.51}, {"atom": "F200", "bonds_angstrom": {"Hf69": 2.032, "Hf77": 2.338}, "bond_angles_degrees": [111.9], "iao_charge": -0.52}, {"atom": "Hf69", "bonds_angstrom": {"O129": 1.983, "F200": 2.032, "O190": 2.091, "O124": 2.146, "O178": 2.249, "O166": 2.318, "O95": 2.604}, "iao_charge": 1.65, "iao_charge_in_the_clean_stack": 1.56}, {"atom": "Hf75", "bonds_angstrom": {"O139": 2.069, "O166": 2.089, "F199": 2.091, "O143": 2.136, "O99": 2.171, "O132": 2.184, "O128": 2.194}, "iao_charge": 1.56, "iao_charge_in_the_clean_stack": 1.46}, {"atom": "Hf59", "bonds_angstrom": {"O128": 2.05, "O113": 2.062, "O167": 2.1, "O120": 2.16, "O99": 2.168, "O180": 2.202, "O132": 2.47}, "iao_charge": 1.54, "iao_charge_in_the_clean_stack": 1.55}, {"atom": "O155", "bonds_angstrom": {"H191": 0.963, "Hf53": 2.094, "Hf70": 2.545}, "bond_angles_degrees": [101.7, 111.7, 136.8], "iao_charge": -0.82, "iao_charge_in_the_clean_stack": -0.85}, {"atom": "O95", "bonds_angstrom": {"Hf77": 1.987, "Hf52": 2.046, "Hf69": 2.604}, "bond_angles_degrees": [103.5, 104.4, 149.7], "iao_charge": -0.78, "iao_charge_in_the_clean_stack": -0.81}, {"atom": "Hf92", "bonds_angstrom": {"O171": 1.986, "O148": 2.041, "O187": 2.076, "O98": 2.107, "O144": 2.122, "O116": 2.324, "O145": 2.371}, "iao_charge": 1.54, "iao_charge_in_the_clean_stack": 1.55}], "distances_across_the_defect_angstrom": {"Hf69–Hf75": 4.02}, "new_bonds_angstrom": {"Hf59–O128": 2.05, "Hf69–O95": 2.6, "Hf69–F200": 2.03, "Hf70–F199": 2.19, "Hf74–O138": 2.32, "Hf75–O99": 2.17, "Hf75–O132": 2.18, "Hf75–F199": 2.09, "Hf77–O143": 2.74, "Hf77–F200": 2.34, "Hf92–O145": 2.37}, "broken_bonds_angstrom": {"Hf59–O155": 3.52, "Hf75–O95": 3.63, "Hf92–O174": 3.41}, "largest_move_of_a_host_atom_angstrom": {"within 5 Å": 2.0, "beyond": 0.56}, "included_correction_for_periodic_images_eV": 0.0, "near_atoms_angstrom": {"F200": [1.25, 0.2, 0.13], "F199": [-2.12, -0.02, -0.21], "O166": [-0.62, -0.62, 2.1], "O139": [-0.39, 2.22, 0.52], "Hf69": [1.39, -1.45, 1.3], "Hf75": [-1.75, 1.05, 1.54], "S2": [-0.37, -0.94, -2.5], "Hf77": [1.59, 2.17, 1.34], "O190": [0.17, -3.08, 0.83], "O95": [1.67, 0.73, 2.7], "S10": [1.21, 1.82, -2.52], "O127": [-2.73, -2.47, 0.02], "S4": [-1.97, 1.84, -2.53], "O143": [-0.65, 2.27, 2.91], "O124": [3.5, -1.09, 1.12], "S7": [2.8, -0.93, -2.53], "O183": [3.46, 1.81, 0.72], "O129": [1.41, -1.98, 3.21], "Hf70": [-4.01, -0.99, 0.33], "O128": [-3.9, 0.81, 1.2], "O178": [2.56, -3.29, 0.75], "O99": [-2.8, 2.95, 1.51], "S30": [-3.6, -0.92, -2.55], "O132": [-2.74, 0.94, 3.49], "O148": [-1.4, -3.08, 3.17], "O126": [-3.91, -1.56, 2.27], "Hf53": [4.76, 0.47, 1.38], "Hf52": [1.52, 1.71, 4.49], "O98": [-0.47, -5.15, 2.12], "Hf59": [-4.6, 2.23, 2.5], "O144": [-1.85, 4.49, 3.52], "O145": [0.26, -2.95, 5.26], "H191": [-6.02, 1.0, -0.31], "O116": [1.45, -4.79, 3.61], "O155": [-6.26, 0.19, 0.16], "Hf92": [-0.81, -4.76, 4.16], "O113": [-3.88, 3.15, 4.2], "O180": [-5.48, 0.7, 3.81], "O120": [5.94, 2.26, 2.32], "O167": [-5.13, 4.25, 2.24], "O187": [-2.7, -4.74, 5.02], "O171": [-0.03, -5.29, 5.91]}}], "higher_forms_with_the_passivant": {"charge 0": {"r²SCAN": [{"eV_higher": 0.82, "net_spin_moment_mu_B": 0, "new_bonds_angstrom": {"Hf59–O128": 2.16, "Hf69–F200": 2.05, "Hf70–F199": 2.24, "Hf75–F199": 2.08, "Hf75–F200": 2.32, "Hf92–O145": 2.55}, "broken_bonds_angstrom": {"Hf52–O143": 3.18, "Hf59–O155": 3.1, "Hf59–O180": 2.89, "Hf92–O174": 3.17}}, {"eV_higher": 0.91, "net_spin_moment_mu_B": 0, "new_bonds_angstrom": {"Hf69–O95": 2.3, "Hf69–F199": 1.93, "Hf69–F200": 2.27, "Hf75–F200": 2.21, "Hf77–F200": 2.29, "Hf92–O145": 2.6}, "broken_bonds_angstrom": {"Hf69–O190": 3.64, "Hf92–O174": 3.05}}, {"eV_higher": 1.2, "net_spin_moment_mu_B": 0, "new_bonds_angstrom": {"Hf69–F199": 1.93, "Hf69–F200": 2.15, "Hf75–O99": 2.38, "Hf75–O132": 2.21, "Hf77–F200": 2.14, "Hf92–O145": 2.56}, "broken_bonds_angstrom": {"Hf75–O95": 3.26, "Hf92–O174": 3.1}}]}}, "charges_tried_and_not_held_with_the_passivant": {"r²SCAN": {"+2": "a hole lay in the stack's own filled states, wholly or in part", "+1": "a hole lay in the stack's own filled states, wholly or in part"}}, "run_times": ["r²SCAN relaxation in our DFT code, 19 runs (197 to 199 atoms): 98 to 1,259 s each on 16 vCPUs (AMD EPYC, Intel Xeon).", "search of the defect's forms with the learned potential PET-MAD, 6 runs (197 to 199 atoms): 145 to 400 s each on 16 vCPUs (AMD EPYC, Intel Xeon).", "r²SCAN single point with a search for lower states in our DFT code, 4 runs (197 to 199 atoms): 414 to 791 s each on 16 vCPUs (AMD EPYC).", "r²SCAN rough single points on the proposed forms in our DFT code, 15 runs (197 to 199 atoms): 27 to 228 s each on 16 vCPUs (AMD EPYC, AMD EPYC 9755, Intel Xeon, Intel Xeon 6975P-C).", "relaxations with a learned potential, and not DFT, 7 runs (197 to 199 atoms): 4 to 18 s each on one shared H100.", "HSE06 relaxation in our DFT code, 4 runs (197 to 199 atoms): 492 to 1,889 s each on 16 vCPUs (AMD EPYC).", "HSE06 single point with a search for lower states in our DFT code, 3 runs (197 to 198 atoms): 58 to 70 s each on one H200.", "HSE06 relaxation in our DFT code, 2 runs (197 atoms): 26 to 103 s each on one H200.", "HISS single point with a search for lower states in our DFT code, 2 runs (197 atoms): 81 to 287 s each on one H200.", "HISS single point with a search for lower states in our DFT code, 2 runs (198 to 199 atoms): 92 to 96 s each on one H100.", "TASK single point with a search for lower states in our DFT code, 3 runs (197 to 198 atoms): 451 to 1,059 s each on 16 vCPUs (AMD EPYC).", "r²SCAN relaxation in our DFT code, 16 runs (198 to 199 atoms): 14 to 40 s each on one H100.", "r²SCAN single point with a search for lower states in our DFT code (199 atoms): 25 s on one H100.", "HSE06 relaxation in our DFT code, 2 runs (199 atoms): 28 to 29 s each on one H100.", "HSE06 single point with a search for lower states in our DFT code (199 atoms): 57 s on one H100.", "HSE06 single point with a search for lower states in our DFT code (199 atoms): 1,063 s on 32 vCPUs (AMD EPYC)."]}